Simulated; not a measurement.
{"material": "amorphous SiO₂/largely crystalline HfO₂ with an oxide layer of 50% Nb and 50% P", "family": "dipole layers between amorphous silica and largely crystalline hafnia", "design": {"dopant": "P", "codopant": "Nb", "share": 50}, "added_cations_1e14_per_cm2": {"Nb": 3.63, "P": 3.63}, "method": "Learned potentials made this structure. NEP89 quenched the two films, and PET-MAD relaxed them, and then, with every mass set to 25 u, melted the middle of the stack at 5000 K, held it at 3200 K for 4.5 ps, cooled it to 1400 K in 9 ps and then to 100 K, and relaxed it. r²SCAN at 500 eV (PAW, Γ point, dipole correction) then relaxed it for up to 12 steps, towards 0.12 eV/Å. Atoms tagged 0 stayed where the potentials put them, and those tagged 2 moved as one body. The undoped stacks' and crystalline oxides' values were calculated beforehand in the DFT code, with the same PAW files. A threshold shift is the vacuum step of a blank, which is the same stack with a layer of HfO₂, less this stack's. In trials with P alone, no chain of bonds joined the silica to the hafnia in 3 of 16 cells. The shift of such a cell is that of two separate faces with the oxide between them, and not of a bonded gate stack.", "check_against_measurements": "This method missed its check: for six elements, differences between mean shifts were 0.32 V off, where 0.25 was allowed and predicting no change gives 0.44. That supports a large change's direction, and not its size. The other quantities are unchecked. No measured shift was compared for Nb. No measured shift was compared for P.", "limits": "There is no silicon channel, gate metal or fixed charge, and the layer was put at the interface by hand. The potentials have no explicit long-range electrostatics. PET-MAD's energies favour large dipoles more than r²SCAN's do, so it probably exaggerates differences between layers. The slab's free faces can set its gap. The melt's height is fixed by an assumed volume for each oxide, which the added thickness mostly repeats.", "note": "This is one small glass. Its step scatters from glass to glass by 0.6 to 1.2 V, depending on the layer, so only the mean of many is a prediction. A state's shares are as the DFT code divides it among the atoms, and another division would give other shares.", "zero_of_the_shifts": "The blank only adds HfO₂ to HfO₂, which should shift nothing, yet its vacuum step lies 0.26 ± 0.05 V from that of the stack with no layer, for an unknown cause. So the zero of these shifts is unsure by about that much, and those from the blank were mostly more negative than the measured ones.", "threshold_shift_of_all_cells_V": {"mean": -0.368, "standard_error": 0.099, "cells": 125, "mean_from_the_stack_with_no_layer": -0.098}, "r2SCAN": {"vacuum_step_hafnia_less_silica_eV": -1.442, "slab_gap_eV": 3.364, "highest_filled_state_shares": {"Si": 0.0, "O": 0.96, "Hf": 0.03, "P": 0.01, "Nb": 0.01}, "lowest_empty_state_shares": {"Si": 0.0, "O": 0.32, "Hf": 0.05, "P": 0.01, "Nb": 0.61}, "threshold_shift_V": -0.58, "largest_force_left_eV_per_angstrom": 0.081, "dopants": {"Nb": {"effective_coordination_number": 5.13, "oxygen_bond_angstrom": 1.941, "share_of_its_oxygens_on_Si": 0.17, "share_of_its_oxygens_on_Hf": 0.7}, "P": {"effective_coordination_number": 3.92, "oxygen_bond_angstrom": 1.538, "share_of_its_oxygens_on_Si": 0.13, "share_of_its_oxygens_on_Hf": 0.6}}, "Si_O_Si_bridges": 45, "oxygens_on_one_Si": 6, "O_O_bonds": 0}, "structure_from_the_learned_potentials": {"cell_angstrom": [10.5, 10.5, 30.0], "elements": "Si O Si O Si O Si Si O O O Si O Si O O O Si O O O O Si O Si O O O O Si O O O O O O Si Si Si Si Si O O O O O Si O O O O O O O O O Si O O O Si Si O O O Si O Si O O Si Si O O Hf Hf O O Hf O Hf O O O O Hf Hf O Hf O Hf O O Hf O O O O O Hf O Hf O O O O Hf O O O O Hf O O Hf O O Hf Hf O O Hf O Hf Hf O Hf O O O Hf O O O Hf O O O O O O Hf Hf O O P O P P O P O O O O O O Nb O O O O Nb O O Nb O O O O Nb O", "tags": "0101000011111101111111011001100100101110100001111000001000010100110100101212211221211221122211122111212111112212111122111222121212212212221212221111111111111111111111111111", "positions_angstrom": [[3.743, 9.258, 7.224], [5.131, 4.37, 10.584], [0.996, 9.025, 6.382], [2.933, 3.041, 12.733], [5.669, 6.847, 7.39], [3.729, 0.395, 7.438], [1.188, 6.043, 6.063], [9.689, 3.949, 5.832], [7.449, 9.163, 12.332], [1.832, 8.187, 12.376], [8.997, 4.213, 12.118], [8.709, 1.231, 9.265], [1.276, 7.27, 10.055], [2.071, 3.839, 11.594], [6.398, 7.084, 8.815], [0.156, 4.733, 14.036], [6.568, 3.921, 15.593], [9.46, 5.397, 13.128], [0.066, 4.576, 9.912], [8.641, 0.028, 10.303], [2.056, 5.446, 11.87], [0.697, 2.963, 11.644], [3.985, 4.706, 6.184], [2.562, 7.864, 16.64], [3.446, 1.539, 12.416], [5.349, 4.508, 5.259], [6.988, 3.467, 7.092], [8.905, 2.544, 10.165], [4.327, 1.73, 11.036], [10.188, 5.199, 8.497], [9.614, 4.097, 7.459], [10.17, 9.579, 12.1], [8.946, 6.193, 8.782], [3.477, 3.138, 6.423], [5.563, 7.158, 11.657], [4.702, 2.614, 8.505], [5.899, 5.507, 11.483], [6.151, 8.253, 12.729], [4.296, 3.062, 10.029], [4.295, 1.884, 7.12], [9.856, 3.539, 10.957], [2.595, 9.152, 6.075], [4.532, 5.652, 7.435], [8.241, 4.316, 5.126], [0.747, 9.041, 7.993], [2.752, 3.566, 10.129], [1.225, 6.834, 11.651], [8.51, 8.017, 10.381], [10.229, 6.558, 12.234], [8.18, 1.117, 6.088], [0.695, 7.567, 5.716], [9.844, 1.242, 8.098], [0.072, 10.287, 5.894], [0.232, 5.026, 5.246], [1.57, 9.84, 10.292], [2.716, 5.594, 5.659], [6.854, 4.629, 5.941], [5.634, 1.477, 6.308], [7.288, 1.22, 8.499], [5.765, 5.006, 13.021], [9.772, 1.103, 6.446], [8.733, 9.302, 11.326], [5.046, 8.304, 6.887], [3.22, 8.6, 8.617], [7.336, 5.646, 10.753], [7.767, 6.774, 9.672], [6.85, 6.189, 6.451], [1.705, 8.627, 9.236], [0.929, 5.877, 7.674], [10.278, 2.436, 5.648], [1.316, 9.674, 11.884], [7.044, 1.832, 7.003], [1.742, 8.307, 20.897], [3.087, 3.019, 22.861], [5.36, 1.114, 19.31], [1.838, 6.51, 24.447], [5.942, 4.765, 24.871], [10.139, 0.624, 17.717], [8.795, 7.307, 17.526], [0.692, 4.761, 24.874], [1.839, 3.013, 24.447], [6.678, 10.162, 19.755], [8.337, 3.012, 22.862], [4.3, 8.287, 21.252], [5.255, 8.935, 17.206], [9.75, 8.261, 23.343], [7.089, 3.013, 24.448], [1.702, 4.831, 21.143], [2.906, 3.011, 20.698], [0.694, 8.261, 24.868], [4.501, 8.265, 23.343], [5.616, 10.014, 23.058], [6.961, 8.177, 21.198], [3.334, 6.199, 17.225], [9.895, 3.304, 19.249], [0.694, 1.263, 24.87], [8.336, 6.516, 22.861], [4.05, 9.968, 19.214], [6.343, 7.579, 14.163], [2.688, 10.027, 20.772], [3.135, 4.766, 24.819], [5.627, 8.354, 19.644], [0.364, 6.509, 23.058], [4.308, 2.836, 19.156], [1.793, 6.11, 18.927], [4.348, 4.708, 20.993], [8.37, 9.788, 20.81], [1.846, 3.567, 19.0], [0.366, 3.013, 23.057], [3.085, 10.012, 22.86], [7.214, 7.253, 18.926], [9.751, 4.761, 23.344], [1.787, 1.298, 20.292], [4.964, 5.222, 18.197], [1.232, 1.849, 18.063], [2.781, 1.006, 17.268], [8.386, 1.266, 24.819], [1.837, 10.011, 24.444], [3.205, 9.562, 17.261], [7.108, 4.881, 20.635], [4.238, 1.225, 21.183], [9.751, 1.264, 23.344], [5.943, 1.263, 24.873], [7.087, 6.514, 24.446], [8.491, 3.069, 20.679], [3.136, 8.263, 24.818], [2.852, 6.736, 20.661], [3.135, 1.265, 24.812], [9.499, 8.197, 21.314], [8.383, 4.764, 24.816], [4.501, 4.764, 23.344], [9.577, 4.832, 21.242], [8.386, 8.264, 24.819], [8.335, 10.015, 22.862], [8.237, 6.623, 20.734], [5.615, 3.014, 23.059], [3.086, 6.514, 22.861], [5.944, 8.266, 24.87], [9.169, 1.195, 21.145], [0.362, 10.012, 23.058], [6.154, 0.724, 17.378], [4.503, 1.263, 23.342], [7.089, 10.014, 24.448], [5.615, 6.515, 23.056], [7.5, 5.881, 16.591], [7.584, 4.286, 16.692], [1.409, 9.639, 18.572], [10.438, 9.662, 18.041], [4.717, 10.251, 14.281], [10.269, 8.663, 16.911], [6.364, 9.88, 16.668], [4.488, 1.148, 13.656], [6.676, 2.405, 20.113], [6.065, 10.265, 15.105], [3.988, 7.288, 19.018], [4.735, 6.055, 15.664], [4.937, 9.357, 13.035], [5.662, 4.252, 19.503], [0.766, 2.797, 16.438], [7.171, 3.837, 18.09], [8.944, 3.758, 16.349], [8.225, 5.85, 13.996], [0.36, 4.54, 15.887], [2.253, 0.394, 12.482], [3.609, 9.846, 15.183], [0.478, 4.895, 19.667], [9.582, 6.302, 19.181], [2.128, 5.008, 16.239], [7.662, 9.144, 16.718], [10.127, 6.043, 16.697], [6.262, 5.731, 14.711], [9.363, 9.209, 19.056]]}, "structure_after_r2SCAN": {"cell_angstrom": [10.5, 10.5, 30.0], "elements": "Si O Si O Si O Si Si O O O Si O Si O O O Si O O O O Si O Si O O O O Si O O O O O O Si Si Si Si Si O O O O O Si O O O O O O O O O Si O O O Si Si O O O Si O Si O O Si Si O O Hf Hf O O Hf O Hf O O O O Hf Hf O Hf O Hf O O Hf O O O O O Hf O Hf O O O O Hf O O O O Hf O O Hf O O Hf Hf O O Hf O Hf Hf O Hf O O O Hf O O O Hf O O O O O O Hf Hf O O P O P P O P O O O O O O Nb O O O O Nb O O Nb O O O O Nb O", "tags": "0101000011111101111111011001100100101110100001111000001000010100110100101212211221211221122211122111212111112212111122111222121212212212221212221111111111111111111111111111", "positions_angstrom": [[3.743, 9.258, 7.224], [5.196, 4.362, 10.574], [0.996, 9.025, 6.382], [2.962, 3.03, 12.748], [5.669, 6.847, 7.39], [3.729, 0.395, 7.438], [1.188, 6.043, 6.063], [9.689, 3.949, 5.832], [7.474, 9.14, 12.299], [1.884, 8.191, 12.362], [9.063, 4.222, 12.129], [8.711, 1.262, 9.268], [1.296, 7.278, 10.049], [2.11, 3.835, 11.601], [6.398, 7.084, 8.815], [0.31, 4.718, 14.004], [6.762, 3.872, 15.558], [9.588, 5.382, 13.138], [0.098, 4.593, 9.907], [8.677, 0.094, 10.342], [2.109, 5.446, 11.856], [0.735, 2.957, 11.613], [3.985, 4.706, 6.184], [2.788, 7.767, 16.73], [3.492, 1.528, 12.432], [5.349, 4.508, 5.259], [6.988, 3.467, 7.092], [8.91, 2.599, 10.133], [4.368, 1.731, 11.05], [10.188, 5.199, 8.497], [9.614, 4.097, 7.459], [10.204, 9.566, 12.087], [8.946, 6.193, 8.782], [3.477, 3.138, 6.423], [5.55, 7.145, 11.653], [4.702, 2.614, 8.505], [5.941, 5.509, 11.476], [6.183, 8.23, 12.711], [4.336, 3.06, 10.036], [4.295, 1.884, 7.12], [9.891, 3.551, 10.945], [2.595, 9.152, 6.075], [4.532, 5.652, 7.435], [8.241, 4.316, 5.126], [0.747, 9.041, 7.993], [2.802, 3.576, 10.143], [1.279, 6.837, 11.639], [8.534, 8.08, 10.305], [10.289, 6.559, 12.222], [8.18, 1.117, 6.088], [0.695, 7.567, 5.716], [9.844, 1.242, 8.098], [0.072, 10.287, 5.894], [0.232, 5.026, 5.246], [1.594, 9.851, 10.292], [2.716, 5.594, 5.659], [6.854, 4.629, 5.941], [5.634, 1.477, 6.308], [7.288, 1.22, 8.499], [5.884, 4.987, 13.01], [9.772, 1.103, 6.446], [8.764, 9.322, 11.31], [5.046, 8.304, 6.887], [3.22, 8.6, 8.617], [7.386, 5.703, 10.779], [7.782, 6.807, 9.662], [6.85, 6.189, 6.451], [1.711, 8.637, 9.236], [0.929, 5.877, 7.674], [10.278, 2.436, 5.648], [1.351, 9.674, 11.884], [7.044, 1.832, 7.003], [2.099, 8.185, 20.911], [3.457, 2.866, 22.875], [5.688, 0.965, 19.315], [2.209, 6.358, 24.462], [6.312, 4.612, 24.886], [10.302, 0.527, 17.739], [9.065, 7.183, 17.529], [1.062, 4.608, 24.888], [2.209, 2.86, 24.462], [6.978, 10.014, 19.785], [8.707, 2.859, 22.876], [4.651, 8.147, 21.276], [5.454, 8.84, 17.14], [10.12, 8.108, 23.358], [7.459, 2.86, 24.462], [2.041, 4.697, 21.165], [3.254, 2.888, 20.715], [1.064, 8.108, 24.882], [4.871, 8.112, 23.357], [5.986, 9.862, 23.072], [7.298, 8.024, 21.207], [3.581, 6.097, 17.239], [10.229, 3.149, 19.255], [1.064, 1.11, 24.885], [8.706, 6.363, 22.875], [4.334, 9.832, 19.211], [6.419, 7.546, 14.128], [3.036, 9.908, 20.819], [3.505, 4.614, 24.834], [5.938, 8.21, 19.657], [0.735, 6.356, 23.072], [4.652, 2.698, 19.178], [2.098, 5.973, 18.957], [4.709, 4.56, 21.018], [8.687, 9.631, 20.826], [2.185, 3.432, 19.033], [0.737, 2.86, 23.072], [3.455, 9.859, 22.874], [7.504, 7.084, 18.939], [10.122, 4.608, 23.359], [2.114, 1.174, 20.369], [5.215, 5.079, 18.213], [1.425, 1.751, 18.126], [3.002, 0.943, 17.352], [8.756, 1.114, 24.833], [2.208, 9.858, 24.459], [3.417, 9.496, 17.284], [7.46, 4.713, 20.629], [4.598, 1.072, 21.196], [10.122, 1.111, 23.358], [6.313, 1.11, 24.887], [7.457, 6.361, 24.461], [8.824, 2.908, 20.694], [3.506, 8.11, 24.832], [3.189, 6.601, 20.689], [3.505, 1.112, 24.827], [9.838, 8.056, 21.316], [8.753, 4.611, 24.83], [4.871, 4.612, 23.358], [9.933, 4.676, 21.251], [8.756, 8.111, 24.834], [8.705, 9.862, 22.876], [8.564, 6.468, 20.747], [5.985, 2.861, 23.073], [3.456, 6.361, 22.875], [6.314, 8.113, 24.885], [9.504, 1.038, 21.15], [0.733, 9.859, 23.072], [6.412, 0.592, 17.368], [4.873, 1.11, 23.356], [7.459, 9.861, 24.463], [5.985, 6.362, 23.071], [7.74, 5.813, 16.57], [7.82, 4.22, 16.616], [1.596, 9.567, 18.554], [10.639, 9.565, 18.005], [4.813, 10.235, 14.282], [10.484, 8.59, 16.853], [6.564, 9.772, 16.602], [4.55, 1.134, 13.666], [7.043, 2.26, 20.045], [6.189, 10.233, 15.063], [4.306, 7.146, 19.05], [4.947, 5.99, 15.692], [4.984, 9.345, 13.028], [5.997, 4.111, 19.466], [0.99, 2.736, 16.514], [7.46, 3.75, 18.028], [9.161, 3.688, 16.207], [8.367, 5.859, 14.015], [0.607, 4.448, 15.855], [2.297, 0.387, 12.489], [3.727, 9.821, 15.208], [0.798, 4.761, 19.686], [9.887, 6.158, 19.191], [2.366, 4.94, 16.196], [7.854, 9.024, 16.613], [10.388, 5.91, 16.734], [6.44, 5.696, 14.685], [9.58, 9.038, 19.012]]}, "run_times": ["melt and quench of 2 cells with the learned potential PET-MAD, 64 runs (172 atoms): 2,159 to 6,848 s each on 4 vCPUs (AMD EPYC, Intel Xeon).", "r²SCAN relaxation, 127 runs (172 atoms): 137 to 785 s each on 16 vCPUs (AMD EPYC, Intel Xeon).", "HSE06 single point, 4 runs (172 atoms): 536 to 922 s each on 16 vCPUs (AMD EPYC, Intel Xeon)."]}